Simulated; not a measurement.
{"formula": "LiPr2RuO6", "space_group": "P2_1/c", "property": "effective masses", "method": {"name": "r²SCAN without spin–orbit coupling or phonons, as the bare bands' conductivity masses, averaged over each edge's carriers at 300 K", "program": "Our DFT code and BoltzTraP2 26.3.1"}, "notes": ["A carrier's mass is the harmonic mean over directions.", "The distance to the next band is the least at one k-point, among the states within 0.1 eV of the edge.", "The masses are averaged over magnetic domains.", "Real 4f levels, which are left out, can lie within the gap, and then take the place of a band edge.", "The moments are held in their order, which a real crystal may have lost at 300 K. Another order, even of nearly the same energy, can halve or double a heavy mass.", "The remaining notes are on the crystal's structure and ground state.", "Pr is calculated as trivalent, with its 4f electrons held in the core, so their moment and levels are left out. Its PAW file is pslibrary's, regenerated with an added f projector that was set by agreement with VASP.", "Pr's filled 4f level can really lie above the anions' bands, and narrow the gap greatly.", "r²SCAN can choose the wrong magnetic order, or give one to a crystal that really has none."], "caution": "Some of these results are doubtful; see the notes after them.", "structure": {"cell": {"a": 5.473, "b": 5.721, "c": 9.477, "beta": 124.96}, "sites": [["Li", "2a", 0, 0, 0], ["Pr", "4e", 0.2356, 0.0617, 0.749], ["Ru", "2d", 0.5, 0, 0.5], ["O", "4e", 0.1684, 0.1918, 0.4564], ["O", "4e", 0.2638, 0.716, 0.4531], ["O", "4e", 0.3429, 0.0232, 0.257]], "relaxed_in": "r²SCAN", "starting_structure": "a calculated one from the Materials Project"}, "values": {"electron_mass_mₑ": 3.0, "electron_masses_by_direction_mₑ": {"at 21° from [101]": 1.9, "along b": 3.8, "at 14° from [10−1]": 4.9}, "electron_density_of_states_mass_mₑ": 3.7, "effective_density_of_conduction_states_at_300_K_per_cm3": 1.8e+20, "distance_to_the_next_conduction_band_of_its_spin_eV": 0.1, "hole_mass_mₑ": 3.6, "hole_masses_by_direction_mₑ": {"at 13° from the normal to the ab plane": 2.6, "along b": 3.8, "at 13° from a": 5.0}, "hole_density_of_states_mass_mₑ": 3.9, "effective_density_of_valence_states_at_300_K_per_cm3": 1.9e+20, "distance_to_the_next_valence_band_of_its_spin_eV": 0.07}, "ground_state": {"method": "r²SCAN", "program": "our DFT code", "energy_above_hull_meV_per_atom": 0, "magnetic_order_without_4f_moments": "antiferromagnetic"}, "notes_on_the_results": {"notes": ["The gap of these bands, 1.28 eV, is well under HSE06's, 2.56, so their edges may be other states than the real ones, or have other shapes.", "The magnetic cell is twice as large as the crystal's primitive cell. That folds the bands, so the next band can be the same one, brought from another wavevector.", "The remaining notes are on the crystal's structure and ground state.", "Without a U, the gap in r²SCAN of a compound with moments on an open d shell can be several times too narrow.", "The ground state leaves out spin–orbit coupling, which is strong on Ru, and can change or remove the moments, and with them the order and any gap."], "on_the_method": {"known_error": "We have no test on magnets or on bands as narrow as its electrons' and holes', whose masses depend strongly on the functional, and whose real carriers often hop as small polarons."}}, "run_times": {"this_property": ["Our DFT code, r²SCAN single point with band energies, 7 runs (40 atoms, 96 k-points, spin-polarised): from 91 s (bands at 160 k-points) to 5.0 min (bands at 273 k-points) on 16 vCPUs, summing to 23 min.", "BoltzTraP2, band interpolation and Boltzmann transport (40 atoms, 24 bands, 567 irreducible k-points): 10 s on 4 vCPUs (Intel Xeon).", "Together these used 6.2 vCPU-hours."]}}